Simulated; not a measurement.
{"formula": "Cr4Ni15Zn", "space_group": "P4/mmm", "property": "electric field gradients and quadrupole couplings", "method": {"name": "r²SCAN", "program": "our DFT code", "known_error": "In our tests on 74 crystals, none a known magnet or with a U, 83 quadrupole couplings lay typically 10% from the measured ones, but small ones can be far off, and in four salts with nearly degenerate d orbitals Fe's Mössbauer splittings were mostly 1.6 to 3 times too large."}, "notes": ["The gradients are for atoms at rest. Vzz is the tensor's principal value of largest size. A coupling is the size of eQVzz/h, for the isotope's tabulated quadrupole moment Q (Stone, IAEA, INDC(NDS)-0833, 2021). A site's number counts its element's sites in the structure's order.", "The gradients are those of the magnetic state, whose order, uneven filling of the orbitals or slight distortion can give a site a gradient or an asymmetry that the structure's symmetry forbids. Where it makes a site's atoms differ, the largest is given. An NQR line leaves out the hyperfine field of that order, which would split it.", "The remaining notes are on the crystal's structure and ground state.", "r²SCAN puts the magnetic metals Cr, Fe and Co too low in energy beside many of their compounds, so one that has been made can seem unstable, most of all where that element is among its competing phases.", "r²SCAN can give a metal moments that are too large, or that the real one lacks, and can choose the wrong order."], "caution": "Some of these results are doubtful; see the notes after them.", "structure": {"cell": {"a": 3.525, "c": 17.658}, "sites": [["Cr", "2g", 0, 0, 0.1995], ["Cr", "2g", 0, 0, 0.4004], ["Ni", "1c", 0.5, 0.5, 0], ["Ni", "2e", 0, 0.5, 0.5], ["Ni", "2h", 0.5, 0.5, 0.1996], ["Ni", "2h", 0.5, 0.5, 0.3999], ["Ni", "4i", 0, 0.5, 0.1004], ["Ni", "4i", 0, 0.5, 0.2995], ["Zn", "1a", 0, 0, 0]], "relaxed_in": "r²SCAN", "starting_structure": "a calculated one from the Alexandria database"}, "values": {"sites": {"Cr1": {"Vzz_1e21_V_per_m2": 0.41, "asymmetry": 0.0, "isotope": "53Cr", "quadrupole_coupling_size_MHz": 1.47, "highest_NQR_line_MHz": 0.736}, "Cr2": {"Vzz_1e21_V_per_m2": -0.02}, "Ni1": {"Vzz_1e21_V_per_m2": 1.78, "asymmetry": 0.0, "isotope": "61Ni", "quadrupole_coupling_size_MHz": 6.96, "highest_NQR_line_MHz": 3.48}, "Ni2": {"Vzz_1e21_V_per_m2": -2.44, "asymmetry": 0.03, "isotope": "61Ni", "quadrupole_coupling_size_MHz": 9.57, "highest_NQR_line_MHz": 4.79}, "Ni3": {"Vzz_1e21_V_per_m2": -2.96, "asymmetry": 0.0, "isotope": "61Ni", "quadrupole_coupling_size_MHz": 11.6, "highest_NQR_line_MHz": 5.8}, "Ni4": {"Vzz_1e21_V_per_m2": -2.39, "asymmetry": 0.0, "isotope": "61Ni", "quadrupole_coupling_size_MHz": 9.35, "highest_NQR_line_MHz": 4.67}, "Ni5": {"Vzz_1e21_V_per_m2": -1.36, "asymmetry": 0.35, "isotope": "61Ni", "quadrupole_coupling_size_MHz": 5.32, "highest_NQR_line_MHz": 2.72}, "Ni6": {"Vzz_1e21_V_per_m2": -2.13, "asymmetry": 0.25, "isotope": "61Ni", "quadrupole_coupling_size_MHz": 8.35, "highest_NQR_line_MHz": 4.22}, "Zn": {"Vzz_1e21_V_per_m2": 0.3, "asymmetry": 0.0, "Vzz_axis": "along c", "isotope": "67Zn", "quadrupole_coupling_size_MHz": 0.877, "highest_NQR_line_MHz": 0.263}}}, "ground_state": {"method": "r²SCAN", "program": "our DFT code", "energy_above_hull_meV_per_atom": 16, "magnetic_order": "ferrimagnetic"}, "notes_on_the_results": {"notes": ["At Zn, a coarser mesh of k-points changes the gradient by 15%.", "The gradient at Ni1, Ni2, Ni3, Ni4, Ni5 and Ni6 is less sure than the known error says. In our repeats of gradients over 0.3 × 10²¹ V/m² that passed our other checks, our DFT code's and VASP's sizes differed by over a quarter at 17 of 48 sites of Ni and 12 of 44 of Ir, against 4% of all others.", "At Cr1, Cr2, Ni1, Ni2, Ni3, Ni4, Ni5 and Ni6, a coarser mesh of k-points may change the gradient by up to a quarter, or by 0.04 × 10²¹ V/m² where it is small.", "At Cr2 the asymmetry comes out as 0.00, and 53Cr's coupling and highest NQR line as 0.082 and 0.041 MHz. Only Vzz is given as a value, and it shows only that the gradient is near zero, since in a metal so small a one may be mostly the k-mesh's noise."]}, "run_times": {"this_property": ["Our DFT code, r²SCAN single point with electric field gradients, 2 runs (20 atoms, spin-polarised): 65 s (392 k-points) and 4.8 min (900 k-points) on 16 vCPUs."]}}